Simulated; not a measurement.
{"material": "amorphous Sc₀.₉Ta₀.₁O₁.₆ on InGaAs₂", "family": "amorphous insulators on silicon, germanium and other cubic channels", "design": {"channel": "InGaAs2", "host": "Sc", "guest": "Ta", "share": 0.1, "nitrogen": 0}, "what": "one cell of amorphous Sc₀.₉Ta₀.₁O₁.₆", "formula": "Sc36Ta4O64", "method": "Quenched from the melt with the learned potential PET-MAD, which also gave the vibrations, and relaxed with its cell in r²SCAN (our DFT code). The gap with vibrations is from one snapshot, so its difference from the gap at rest is noisy. A gap is at Γ. It passes over one filled level for every 20 anions, and up to as many empty ones that are spread over fewer than ten atoms. The number of empty levels that are passed over is 0 in r²SCAN, 0 in HSE06, and in dielectric-dependent PBE0 0 at rest and 1 in the snapshot. So those four gaps may not all end on the same level. With no empty level passed over in each, and the same filled ones, the gaps would be 4.12, 5.24, 5.87 and 5.36 eV. Our DFT code is version 0.2.0, and VASP is version 6.6.1, in our patched build r10. PET-MAD gives forces in two ways, as the gradient of its energy and by a quicker direct prediction, which needn't agree with it. This cell was quenched with the gradient, and the glasses in the method's own check against measurements with the direct forces. The optical permittivity is from r²SCAN in VASP.", "check_against_measurements": {"summary": "This method failed its check, against internal photoemission from one group on 12 channels and photoemission from seven groups on silicon. Between channels, a change in the insulator's conduction edge over the channel's valence edge was 0.68 eV off (root mean square), where 0.5 was allowed and predicting no change gives 0.70. A change of insulator was 0.69 eV off for electrons, against 0.64, and 0.87 for holes, against 0.92. Without silica, both were about twice as far off as predicting no change. Against internal photoemission, the conduction edges of insulators other than silica lay 0.5 eV too low on silicon, on average, and 0.5 eV too high on germanium. Barriers for holes were 0.7 eV too high on average, and Al₂O₃'s and HfO₂'s on silicon 0.9 to 2.3 eV too high. Nine of the alloy channels weren't compared, SiGe among them. The channel's gap, which the barrier for electrons subtracts, is unchecked, as are the density, the permittivity and the bonds.", "properties": {}}, "caveats": ["By our own rule, a cell is partly crystallised if its cations' strongest Bragg peak is over half a perfect crystal's. Glassy ones have 0.15 to 0.4 of it, and some lie between.", "The hybrid's gaps of these glasses can miss those of real films by about 2 eV either way. Silica's is 9.9 eV against a measured 8.9 (Afanas'ev and Stesmans, 2000)."], "quench_ps": 13.8, "partly_crystallised": false, "density_g_cm3": 4.33, "optical_permittivity_zz": 4.249, "gap_ev": {"r2scan": 4.124, "hse06": 5.243, "dielectric_dependent_pbe0": 5.872, "dielectric_dependent_pbe0_with_vibrations": 5.519}, "cations": {"Sc": {"anions_around": 5.889, "median_bond_angstrom": 2.116}, "Ta": {"anions_around": 5.75, "median_bond_angstrom": 1.992}}, "largest_force_left_ev_angstrom": 0.056, "structure_from_learned_potential": {"lattice_angstrom": [[10.908, 0.0, 0.0], [0.0, 10.908, 0.0], [0.0, 0.0, 10.908]], "sites_fractional": [["Sc", 0.1374, 0.218, 0.7624], ["Sc", 0.0197, 0.4995, 0.2892], ["O", 0.2638, 0.0708, 0.4325], ["Ta", 0.6611, 0.2157, 0.3915], ["O", 0.0263, 0.1387, 0.3882], ["O", 0.0994, 0.6695, 0.254], ["O", 0.8222, 0.6916, 0.0912], ["Sc", 0.8952, 0.5573, 0.9985], ["O", 0.2613, 0.9391, 0.0137], ["Sc", 0.3058, 0.6493, 0.7484], ["Sc", 0.6663, 0.7371, 0.1584], ["O", 0.1035, 0.5361, 0.447], ["Sc", 0.1461, 0.3284, 0.0657], ["Sc", 0.7707, 0.6134, 0.4458], ["Sc", 0.2429, 0.9494, 0.6203], ["Sc", 0.4484, 0.234, 0.1567], ["O", 0.2163, 0.6506, 0.9049], ["O", 0.5554, 0.3622, 0.7047], ["O", 0.0667, 0.3243, 0.2542], ["O", 0.2997, 0.0835, 0.7346], ["O", 0.8337, 0.5068, 0.3045], ["Sc", 0.9515, 0.7916, 0.2217], ["Sc", 0.2154, 0.4392, 0.5685], ["O", 0.9279, 0.1508, 0.7764], ["Sc", 0.4424, 0.0083, 0.3948], ["O", 0.0364, 0.357, 0.8731], ["O", 0.8937, 0.588, 0.5849], ["Sc", 0.4189, 0.8772, 0.0903], ["Ta", 0.9123, 0.9746, 0.7448], ["O", 0.5189, 0.7214, 0.0025], ["O", 0.2695, 0.3348, 0.7137], ["O", 0.6868, 0.6307, 0.8075], ["O", 0.3824, 0.8973, 0.2639], ["O", 0.3107, 0.3684, 0.4225], ["Sc", 0.8235, 0.7074, 0.7143], ["O", 0.5422, 0.131, 0.2854], ["Sc", 0.4542, 0.4963, 0.4364], ["Sc", 0.2726, 0.7555, 0.313], ["O", 0.6275, 0.911, 0.0913], ["O", 0.7703, 0.2571, 0.2433], ["O", 0.4854, 0.7247, 0.7107], ["O", 0.4125, 0.6713, 0.4025], ["Sc", 0.7015, 0.425, 0.1858], ["Sc", 0.0616, 0.6938, 0.5362], ["O", 0.5895, 0.8977, 0.4101], ["O", 0.9584, 0.8298, 0.4181], ["O", 0.3412, 0.6886, 0.1418], ["Sc", 0.9427, 0.1831, 0.2286], ["O", 0.8037, 0.4043, 0.0319], ["O", 0.122, 0.9093, 0.2359], ["O", 0.3798, 0.5293, 0.6095], ["O", 0.2479, 0.2358, 0.9308], ["O", 0.1956, 0.8193, 0.4774], ["Sc", 0.2084, 0.2324, 0.3536], ["O", 0.2263, 0.8119, 0.7325], ["Sc", 0.0791, 0.9649, 0.0594], ["Sc", 0.4848, 0.0714, 0.6903], ["O", 0.2751, 0.2269, 0.1864], ["O", 0.7827, 0.2744, 0.523], ["O", 0.7182, 0.7672, 0.5676], ["Sc", 0.5573, 0.5497, 0.7057], ["O", 0.9788, 0.8155, 0.684], ["O", 0.7526, 0.139, 0.0197], ["Sc", 0.9552, 0.1708, 0.5552], ["O", 0.0348, 0.9548, 0.874], ["O", 0.7751, 0.8824, 0.8088], ["O", 0.5664, 0.1663, 0.5359], ["O", 0.4807, 0.1883, 0.8528], ["O", 0.5002, 0.9506, 0.8429], ["Sc", 0.3899, 0.3432, 0.8427], ["Sc", 0.8832, 0.2573, 0.9333], ["Sc", 0.526, 0.7703, 0.5236], ["Ta", 0.4452, 0.5532, 0.0535], ["O", 0.4282, 0.9369, 0.5748], ["O", 0.8453, 0.0162, 0.5852], ["O", 0.0431, 0.498, 0.0913], ["O", 0.0785, 0.0496, 0.6268], ["O", 0.766, 0.757, 0.3135], ["O", 0.8078, 0.3639, 0.7665], ["O", 0.2912, 0.4697, 0.0721], ["O", 0.4635, 0.0807, 0.059], ["O", 0.9464, 0.6188, 0.8346], ["Sc", 0.0942, 0.9619, 0.4013], ["Sc", 0.6078, 0.0749, 0.9336], ["Sc", 0.9849, 0.4664, 0.7259], ["Sc", 0.7746, 0.8999, 0.448], ["O", 0.047, 0.7783, 0.0382], ["O", 0.5834, 0.367, 0.3423], ["O", 0.9026, 0.9797, 0.1718], ["O", 0.5759, 0.5748, 0.1811], ["O", 0.518, 0.3833, 0.07], ["O", 0.0543, 0.3205, 0.6146], ["Sc", 0.7275, 0.0383, 0.1743], ["Sc", 0.1708, 0.6341, 0.0779], ["O", 0.6751, 0.1212, 0.755], ["O", 0.4413, 0.5253, 0.8724], ["Sc", 0.0831, 0.7673, 0.8478], ["Ta", 0.6962, 0.2712, 0.6792], ["Sc", 0.3354, 0.0739, 0.9173], ["Sc", 0.5945, 0.7893, 0.8481], ["O", 0.1365, 0.5783, 0.6765], ["O", 0.7646, 0.07, 0.3608], ["O", 0.017, 0.1805, 0.0584], ["O", 0.6097, 0.5616, 0.5214]]}, "structure_after_r2scan": {"lattice_angstrom": [[10.864, 0.08, 0.204], [0.08, 10.5, -0.071], [0.204, -0.071, 11.321]], "sites_fractional": [["Sc", 0.1294, 0.2199, 0.7657], ["Sc", 0.0252, 0.5068, 0.287], ["O", 0.2766, 0.0725, 0.438], ["Ta", 0.6704, 0.2056, 0.3822], ["O", 0.0482, 0.1295, 0.3929], ["O", 0.105, 0.6914, 0.2438], ["O", 0.8223, 0.6958, 0.1235], ["Sc", 0.9027, 0.5809, 0.009], ["O", 0.2559, 0.9286, 0.0123], ["Sc", 0.3069, 0.6549, 0.7459], ["Sc", 0.6656, 0.7483, 0.2219], ["O", 0.1341, 0.5589, 0.4313], ["Sc", 0.1453, 0.3168, 0.0868], ["Sc", 0.7812, 0.5959, 0.4585], ["Sc", 0.2431, 0.9565, 0.6154], ["Sc", 0.4512, 0.2199, 0.1482], ["O", 0.2106, 0.6424, 0.897], ["O", 0.5725, 0.3422, 0.6515], ["O", 0.0718, 0.3246, 0.2628], ["O", 0.2994, 0.097, 0.7235], ["O", 0.842, 0.4914, 0.3143], ["Sc", 0.9491, 0.8051, 0.2188], ["Sc", 0.2159, 0.4453, 0.577], ["O", 0.8803, 0.1751, 0.77], ["Sc", 0.4531, 0.9931, 0.3933], ["O", 0.0168, 0.356, 0.8667], ["O", 0.9028, 0.5926, 0.5852], ["Sc", 0.4073, 0.8727, 0.1069], ["Ta", 0.9012, 0.9879, 0.7441], ["O", 0.4822, 0.7267, 0.9887], ["O", 0.2449, 0.3599, 0.7379], ["O", 0.6834, 0.64, 0.8111], ["O", 0.339, 0.8824, 0.2794], ["O", 0.3171, 0.3606, 0.4405], ["Sc", 0.8179, 0.7142, 0.7157], ["O", 0.5491, 0.1235, 0.2711], ["Sc", 0.4728, 0.4673, 0.4683], ["Sc", 0.2794, 0.6972, 0.3369], ["O", 0.6005, 0.8924, 0.1323], ["O", 0.7691, 0.2397, 0.2254], ["O", 0.4857, 0.7161, 0.7142], ["O", 0.4315, 0.6411, 0.4117], ["Sc", 0.7094, 0.4256, 0.1898], ["Sc", 0.0611, 0.7082, 0.5365], ["O", 0.5925, 0.8586, 0.3861], ["O", 0.983, 0.8555, 0.4169], ["O", 0.3422, 0.6579, 0.156], ["Sc", 0.9478, 0.1354, 0.2405], ["O", 0.808, 0.421, 0.0352], ["O", 0.0805, 0.9766, 0.2129], ["O", 0.3837, 0.5202, 0.6254], ["O", 0.2208, 0.2123, 0.9356], ["O", 0.2107, 0.8115, 0.4822], ["Sc", 0.2132, 0.2372, 0.3571], ["O", 0.2292, 0.8289, 0.7402], ["Sc", 0.0717, 0.9771, 0.0386], ["Sc", 0.4815, 0.0922, 0.6695], ["O", 0.2786, 0.2235, 0.1922], ["O", 0.7911, 0.2661, 0.5097], ["O", 0.7208, 0.7777, 0.5739], ["Sc", 0.5677, 0.5304, 0.7207], ["O", 0.9761, 0.8242, 0.6835], ["O", 0.7335, 0.1416, 0.0], ["Sc", 0.971, 0.1697, 0.5454], ["O", 0.0208, 0.9746, 0.8678], ["O", 0.7672, 0.893, 0.8087], ["O", 0.561, 0.1343, 0.4978], ["O", 0.4622, 0.2134, 0.8515], ["O", 0.4931, 0.9638, 0.8216], ["Sc", 0.3454, 0.3563, 0.876], ["Sc", 0.8781, 0.2625, 0.9541], ["Sc", 0.5349, 0.7563, 0.5325], ["Ta", 0.4576, 0.5495, 0.0545], ["O", 0.4348, 0.9319, 0.5688], ["O", 0.8483, 0.025, 0.5861], ["O", 0.0515, 0.5006, 0.0972], ["O", 0.0752, 0.065, 0.6495], ["O", 0.8033, 0.743, 0.3413], ["O", 0.7907, 0.4091, 0.7471], ["O", 0.301, 0.4472, 0.0454], ["O", 0.46, 0.0683, 0.0415], ["O", 0.9395, 0.6305, 0.8382], ["Sc", 0.146, 0.9511, 0.3682], ["Sc", 0.5948, 0.0993, 0.9026], ["Sc", 0.9803, 0.4726, 0.7308], ["Sc", 0.7946, 0.8994, 0.4544], ["O", 0.041, 0.7774, 0.028], ["O", 0.6036, 0.3717, 0.3538], ["O", 0.872, 0.9705, 0.1472], ["O", 0.5883, 0.5878, 0.1675], ["O", 0.5327, 0.3779, 0.0935], ["O", 0.0545, 0.3291, 0.611], ["Sc", 0.707, 0.0465, 0.1525], ["Sc", 0.1755, 0.6419, 0.0708], ["O", 0.6553, 0.1211, 0.7325], ["O", 0.4666, 0.5055, 0.8818], ["Sc", 0.079, 0.7693, 0.8407], ["Ta", 0.727, 0.2703, 0.6702], ["Sc", 0.3331, 0.0553, 0.9001], ["Sc", 0.5773, 0.7925, 0.8478], ["O", 0.1339, 0.5967, 0.6713], ["O", 0.7829, 0.0591, 0.3513], ["O", 0.0034, 0.1816, 0.0679], ["O", 0.6191, 0.5633, 0.5403]]}, "run_times": ["r²SCAN and HSE06 on the channel's crystal in our DFT code (8 atoms): 279 s on 16 vCPUs (AMD EPYC).", "melt and quench of the insulator on the channel with PET-MAD, 10 runs (246 atoms): 811 to 1,333 s each on 16 vCPUs (AMD EPYC, Intel Xeon).", "r²SCAN relaxation of the stack in our DFT code, 10 runs (246 atoms): 301 to 502 s each on 16 vCPUs (AMD EPYC).", "melt, quench and vibrations of the glass with PET-MAD, on its energy's gradient, 6 runs (104 atoms): 2,960 to 3,583 s each on 4 vCPUs (AMD EPYC).", "r²SCAN relaxation of the glass in our DFT code, 6 runs (104 atoms): 109 to 654 s each on 16 vCPUs (AMD EPYC, Intel Xeon).", "levels of the glass in our DFT code, once with HSE06 and twice with dielectric-dependent PBE0, 6 runs (104 atoms): 210 to 414 s each on 16 vCPUs (AMD EPYC)."]}